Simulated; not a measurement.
{"formula": "YTaO4", "space_group": "I4_1/a", "property": "point defect", "of": {"defect": "interstitial H"}, "method": {"name": "r²SCAN supercell at one k-point, searched from several starting structures in PBEsol, corrected for its size, and set against HSE06's band edges", "program": "VASP 6.6.1, with our DFT code for the band edges and the permittivity, and pydefect 0.10.1 for the correction", "known_error": "Hydrogen's levels were 0.07 eV from measured ones on average in eight semiconductors, though in wide gaps it came out deep where a shallow state is also seen; formation energies were 0.5 eV off for Schottky and Frenkel pairs, nearly all in halides, and a like calculation of neutral oxygen vacancies was 0.8 eV off."}, "notes": ["Charges from +1 to −1 were calculated, in a supercell of 60 atoms whose images lie 9.9 Å apart. There, at one mean-value k-point, away from Γ, VASP relaxed ten defect structures with PBEsol, and then, with r²SCAN, the best at each charge that the defect held. A relaxation stops, often at its first step in the second functional, once it is predicted to gain under 4 meV more in the first or 8 meV in the second, and that gain is counted. One that runs out of steps may have up to 50 meV left. The size correction (after Kumagai and Oba) uses a static permittivity of 15 to 21 by axis.", "Only its likeliest places were calculated, so a lower one may have been missed. Only the nearest neighbours are listed, so longer bonds may be left out. In such a compound of Ta, HSE06's gap may be too wide as well as too narrow, and the levels' depths err with it. The edges' error also passes into the formation energies of charged states, and of those with a shallow or localised carrier.", "The remaining notes are on the crystal's structure and ground state.", "In a wide-gap oxide of Ti, V, Nb, Ta, Mo or W, the gap in r²SCAN is typically 0 to 15% below the measured edge of absorption, by our tests."], "caution": "The crystal's structure or ground state is in some doubt; see the notes after the results.", "values": {"host_band_gap_eV": 6.06, "stable_charges": [1, -1], "transition_levels": [{"charges": "+1/-1", "above_valence_band_eV": 4.03, "below_conduction_band_eV": 2.03}], "formation_energy_with_fermi_level_at_valence_band_top_eV": {"+1": -1.75, "-1": 6.3}, "formation_energy_with_fermi_level_in_mid_gap_eV": 1.28, "growth_for_these_energies": {"favours_the_defect": "most", "chemical_potentials_from_elements_at_0_K_eV": {"H": -0.71}, "in_equilibrium_with": ["H₂ gas at 1000 K and 1 bar"]}}, "structure": {"origin_choice": 2, "cell": {"a": 5.198, "c": 10.96}, "sites": [["Y", "4a", 0, 0.25, 0.125], ["Ta", "4b", 0, 0.25, 0.625], ["O", "16f", 0.1793, 0.0015, 0.7156]], "relaxed_in": "r²SCAN", "starting_structure": "a guess, made by putting other elements into another crystal's structure, and relaxing or resizing it with learned potentials"}, "ground_state": {"method": "r²SCAN", "program": "our DFT code", "energy_above_hull_meV_per_atom": 15, "magnetic_order": "none"}, "notes_on_the_results": {"notes": ["Aligned by the mean electrostatic potential, HSE06's valence-band top lies 0.71 eV below r²SCAN's, and its conduction-band bottom 0.40 eV above r²SCAN's, whose gap is 4.94 eV with the supercell's settings. These values leave out spin–orbit coupling, which narrows the ground state's gap by 0.02 eV. Unless it is said below, a deep level stays put while those edges move, so its depth changes by that edge's shift.", "The level (+1/−1) takes more than one electron at once (negative U), and there the charge 0 lies 1.02 eV higher.", "At a charge of +1, it has 1 O at 1.00 Å. At a charge of −1, it has 1 Ta at 1.86 Å, 2 O at 2.16 to 2.20 Å and 1 Y at 2.32 Å.", "With the Fermi level at the valence-band top, the formation energy is 3.30 eV at a charge of 0. By these runs that charge is never stable.", "H₂ is taken as no richer than at 1000 K and 1 bar, and all else is at 0 K. Steam and hydrogen's other gaseous compounds are counted only as solids at 0 K, so in a crystal that hydrogen reduces easily the true formation energy is higher. With the Fermi level less than 1.75 eV above the valence-band top its energy is below zero, so it would form until it had pushed the Fermi level back.", "The remaining notes are on the crystal's structure and ground state.", "The crystal lies 15 meV per atom above another structure of this formula, a measured one (COD 1535553) in space group P2/c."]}, "run_times": {"this_property": ["Our DFT code, r²SCAN single point (12 atoms, 75 k-points): 7 s on 4 vCPUs (Intel Xeon).", "Our DFT code, HSE06 single point with band energies (12 atoms, 32 k-points, bands at 4 k-points): 28 s on 16 vCPUs (Intel Xeon).", "Our DFT code, r²SCAN single point with band energies (12 atoms, 128 k-points, bands at 4 k-points): 9 s on 4 vCPUs (Intel Xeon).", "Our DFT code, r²SCAN DFPT Γ-point phonons, permittivity and Born charges with their ground state (12 atoms, 75 k-points, further k-points of its own for the field's response): 15 s on 16 vCPUs (AMD EPYC).", "pydefect, finite-size charge corrections, 10 runs: 2 to 5 s each on 4 vCPUs (Intel Xeon), summing to 29 s.", "Its runs, timed or not, include those on the perfect crystal, and any on an element, but not those behind its hull of competing phases."]}}